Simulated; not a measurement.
{"formula": "ZnSnF4", "space_group": "P-1", "property": "Seebeck coefficient against doping and temperature", "of": {"carriers": "electrons"}, "method": {"name": "Boltzmann equation at a constant relaxation time, on HSE06's bands with spin–orbit coupling, as our own script fitted them to its levels and r²SCAN's", "program": "The DFT code and BoltzTraP2 26.3.1", "known_error": "In our only tests with gaps over 1 eV in r²SCAN, on three oxides and TiCoSb, whose gaps reach 2.2 eV, it fell short of all 14 measured coefficients, typically by a third."}, "notes": ["BoltzTraP2 interpolated the bands from 298 k-points that symmetry leaves distinct, and misses further points near the edges by about 1 meV.", "Each mass is that of one parabolic band with as many electrons and the same conductivity or Seebeck coefficient.", "The values without an axis are for grains of all orientations side by side. In so low a symmetry the axes are the conductivity's principal ones, which are found anew at each doping and temperature.", "While one sign of carrier conducts, the coefficient depends on how the relaxation time changes with energy, and not on its length. The second set of values has scattering in proportion to the density of states, which in doped crystals missed measurements by more, nearly always falling short, and sometimes had the wrong sign.", "Doping only moves the Fermi level in the static crystal's bands, which is crude at 10²¹ per cm³. Phonon drag and polarons are left out, and whether the crystal can be so doped or so heated isn't calculated.", "The remaining notes are on the crystal's structure and ground state.", "The gap of a halide in r²SCAN is typically 25 to 35% too narrow, by our tests."], "structure": {"cell": {"a": 5.021, "b": 5.444, "c": 6.663, "alpha": 72.8, "beta": 70.86, "gamma": 89.57}, "sites": [["Zn", "1a", 0, 0, 0], ["Zn", "1e", 0.5, 0.5, 0], ["Sn", "2i", 0.2309, 0.7327, 0.5659], ["F", "2i", 0.0203, 0.9731, 0.3089], ["F", "2i", 0.1816, 0.4533, 0.3058], ["F", "2i", 0.236, 0.3486, 0.88], ["F", "2i", 0.3481, 0.829, 0.8787]], "relaxed_in": "r²SCAN", "starting_structure": "a calculated one from the Alexandria database"}, "values": {"net_doping_per_cm3": [1e+18, 1e+19, 1e+20, 1e+21], "seebeck_coefficient_microvolt_per_K": {"300 K": [-457, -262, -95, -48], "600 K": [-546, -349, -165, -82], "900 K": [-611, -414, -227, -113]}, "seebeck_coefficient_with_scattering_by_density_of_states_microvolt_per_K": {"300 K": [-413, -221, -68, 45], "600 K": [-498, -301, -120, 29], "900 K": [-545, -348, -157, 3]}, "seebeck_coefficient_by_axis_microvolt_per_K": {"best conducting": {"300 K": [-454, -259, -92, -58], "600 K": [-539, -342, -157, -107], "900 K": [-595, -398, -210, -145]}, "second": {"300 K": [-457, -262, -96, -40], "600 K": [-546, -350, -167, -61], "900 K": [-622, -426, -251, -80]}, "third": {"300 K": [-463, -268, -100, -41], "600 K": [-557, -361, -178, -69], "900 K": [-626, -428, -231, -97]}}, "conductivity_over_relaxation_time_1e18_per_ohm_m_s": {"300 K": [0.04, 0.4, 4.0, 32], "600 K": [0.039, 0.39, 3.9, 31], "900 K": [0.037, 0.37, 3.6, 28]}, "conductivity_over_relaxation_time_by_axis_1e18_per_ohm_m_s": {"best conducting": {"300 K": [0.06, 0.59, 5.7, 41], "600 K": [0.057, 0.57, 5.4, 39], "900 K": [0.051, 0.51, 4.8, 37]}, "second": {"300 K": [0.033, 0.33, 3.3, 31], "600 K": [0.033, 0.33, 3.2, 29], "900 K": [0.031, 0.31, 3.1, 26]}, "third": {"300 K": [0.027, 0.27, 2.9, 26], "600 K": [0.029, 0.29, 2.9, 23], "900 K": [0.029, 0.29, 2.9, 21]}}, "fermi_level_above_the_conduction_band_bottom_eV": {"300 K": [-0.07, -0.01, 0.1, 0.4], "600 K": [-0.2, -0.08, 0.08, 0.37], "900 K": [-0.35, -0.17, 0.03, 0.33]}, "conductivity_mass_in_electron_masses": {"300 K": [0.71, 0.71, 0.71, 0.87], "600 K": [0.72, 0.72, 0.73, 0.92], "900 K": [0.76, 0.76, 0.78, 1.0]}, "seebeck_mass_in_electron_masses": {"300 K": [0.75, 0.75, 0.73, 1.6], "600 K": [0.75, 0.75, 0.76, 1.4], "900 K": [0.83, 0.83, 0.87, 1.4]}, "highest_power_factor_over_relaxation_time_1e10_W_per_m_K2_s": {"300 K": 7.5, "600 K": 21, "900 K": 36}, "doping_at_that_power_factor_per_cm3": {"300 K": 1e+21, "600 K": 1e+21, "900 K": 1e+21}, "seebeck_coefficient_at_that_power_factor_microvolt_per_K": {"300 K": -48, "600 K": -82, "900 K": -113}, "with_a_coefficient_of_at_least_100_microvolt_per_K": {"highest_power_factor_over_relaxation_time_1e10_W_per_m_K2_s": {"300 K": 3.8, "600 K": 12}, "doping_at_that_power_factor_per_cm3": {"300 K": 5e+19, "600 K": 3e+20}, "seebeck_coefficient_at_that_power_factor_microvolt_per_K": {"300 K": -138, "600 K": -101}}, "gap_of_these_bands_eV": 4.25}, "ground_state": {"method": "r²SCAN", "program": "dft", "energy_above_hull_meV_per_atom": 19, "magnetic_order": "none"}, "notes_on_the_results": {"notes": ["The bands are r²SCAN's, corrected by a fit to HSE06's own levels at 49 k-points. Near the edges the fit misses a point that is left out of it by about 2 meV, on average.", "The bands have a gap of 4.25 eV, against a gap of 3.50 eV in r²SCAN with spin–orbit coupling.", "Within 0.3 eV of their bottom, the conduction bands have minima at the zone-boundary point k = (0, 0, 0.5) (one valley). Here k is in the reciprocal axes of the conventional cell. Valleys with a barrier of under 15 meV between them count as one.", "The highest power factor is sought among the dopings of 10¹⁷ to 10²¹ per cm³ that give the coefficient the carriers' own sign, and leave the Fermi level within 0.5 eV of the gap. At 300, 600 and 900 K it is still rising at one of those limits. At 300 and 600 K its coefficient is under 100 μV/K in size, so the carriers' own conduction of heat would leave a poor thermoelectric."]}, "run_times": {"this_property": ["r²SCAN+SOC single point with band energies, 6 runs (12 atoms, 60 k-points): from 12 s (bands at 19 k-points) to 1.8 min (bands at 136 k-points) on 16 vCPUs, summing to 3.4 min.", "Gaussian-process model of a hybrid's correction to the bands, 3 runs: 1 s each on 4 vCPUs (Intel Xeon), summing to 3 s.", "HSE06+SOC single point with band energies, 2 runs (12 atoms, 36 k-points, light settings): 1.9 min (bands at 12 k-points) and 2.2 min (bands at 18 k-points) on 16 vCPUs (Intel Xeon).", "BoltzTraP2, band interpolation and Boltzmann transport (12 atoms, 4 bands, 298 irreducible k-points): 7 s on 4 vCPUs (Intel Xeon).", "BoltzTraP2, band interpolation and search for valleys (12 atoms, 4 bands, 298 irreducible k-points): 5 s on 4 vCPUs (Intel Xeon).", "Together these used 2.0 vCPU-hours."]}}